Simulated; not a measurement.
{"material": "amorphous SiO₂/largely crystalline HfO₂ with an oxide layer of 75% Sr and 25% Nd", "family": "dipole layers between amorphous silica and largely crystalline hafnia", "design": {"dopant": "Nd", "codopant": "Sr", "share": 75}, "added_cations_1e14_per_cm2": {"Nd": 1.81, "Sr": 5.44}, "method": "Learned potentials made this structure. NEP89 quenched the two films, and PET-MAD relaxed them, and then, with every mass set to 25 u, melted the middle of the stack at 5000 K, held it at 3200 K for 4.5 ps, cooled it to 1400 K in 9 ps and then to 100 K, and relaxed it. r²SCAN in our DFT code at 500 eV (PAW, Γ point, dipole correction) then relaxed it for up to 12 steps, towards 0.12 eV/Å. Atoms tagged 0 stayed where the potentials put them, and those tagged 2 moved as one body. The undoped stacks' and crystalline oxides' values were calculated beforehand in our DFT code, with the same PAW files. A threshold shift is the vacuum step of a blank, which is the same stack with a layer of HfO₂, less this stack's. The learned potential is poor for open 4f shells, so it melted La in place of Nd, and only the DFT relaxation tells the two apart. There Nd is trivalent, with its 4f electrons held in the core, so their levels are left out of the gap.", "check_against_measurements": "This method missed its check: for six elements, differences between mean shifts were 0.32 V off, where 0.25 was allowed and predicting no change gives 0.44. That supports a large change's direction, and not its size. The other quantities are unchecked. No measured shift was compared for Nd. Measured with Sr alone, in other stacks: the most negative of five caps of unknown dose (Kirsch et al., Applied Physics Letters, 2008), whose shifts were 0.25 to 0.6 V in size (Sivasubramani et al., VLSI Symposium 2007).", "limits": "There is no silicon channel, gate metal or fixed charge, and the layer was put at the interface by hand. The potentials have no explicit long-range electrostatics. PET-MAD's energies favour large dipoles more than r²SCAN's do, so it probably exaggerates differences between layers. The slab's free faces can set its gap. The melt's height is fixed by an assumed volume for each oxide, which the added thickness mostly repeats.", "note": "This is one small glass. Its step scatters from glass to glass by 0.6 to 1.2 V, depending on the layer, so only the mean of many is a prediction. A state's shares are as our DFT code divides it among the atoms, and another division would give other shares.", "caution": "Some of these results are doubtful; see the notes after them.", "zero_of_the_shifts": "The blank only adds HfO₂ to HfO₂, which should shift nothing, yet its vacuum step lies 0.26 ± 0.05 V from that of the stack with no layer, for an unknown cause. So the zero of these shifts is unsure by about that much, and those from the blank were mostly more negative than the measured ones.", "threshold_shift_of_all_cells_V": {"mean": -0.955, "standard_error": 0.083, "cells": 128, "mean_from_the_stack_with_no_layer": -0.69}, "r2SCAN": {"vacuum_step_hafnia_less_silica_eV": 0.037, "slab_gap_eV": 4.023, "highest_filled_state_shares": {"O": 0.93, "Si": 0.0, "Hf": 0.02, "Sr": 0.03, "Nd": 0.01}, "lowest_empty_state_shares": {"O": 0.7, "Si": 0.25, "Hf": 0.0, "Sr": 0.04, "Nd": 0.01}, "threshold_shift_V": -1.326, "largest_force_left_eV_per_angstrom": 0.211, "dopants": {"Nd": {"effective_coordination_number": 5.54, "oxygen_bond_angstrom": 2.387, "share_of_its_oxygens_on_Si": 0.08, "share_of_its_oxygens_on_Hf": 0.83}, "Sr": {"effective_coordination_number": 5.38, "oxygen_bond_angstrom": 2.508, "share_of_its_oxygens_on_Si": 0.38, "share_of_its_oxygens_on_Hf": 0.62}}, "Si_O_Si_bridges": 45, "oxygens_on_one_Si": 6, "O_O_bonds": 0}, "structure_from_the_learned_potentials": {"cell_angstrom": [10.5, 10.5, 29.0], "elements": "O O O Si O Si Si Si Si O O O Si O O Si O O Si O Si O O Si O Si O Si O Si O O O O O Si O O Si O Si O O O O O O Si O O O O O O O Si O Si Si Si Si O Si O O O O O Si O O O O Hf O Hf Hf O O O O O O O O O Hf Hf O O O Hf O Hf O O O O Hf O Hf O O O Hf O Hf Hf O O O O Hf Hf Hf O Hf Hf O Hf O O O Hf Hf Hf O O O Hf O Hf O O O O O O O O Hf O O O Sr O Sr Nd O O O O Nd Sr O O O Sr O Sr Sr", "tags": "10100111100101111100001100001000111111010101001000010001111010110101010022122122122221112121112222212211211121221221111211112212122111212111122211111111111111111", "positions_angstrom": [[2.848, 7.883, 10.557], [8.64, 5.703, 7.459], [2.19, 9.79, 9.051], [5.654, 4.928, 6.649], [6.681, 10.021, 8.759], [6.0, 0.966, 8.994], [0.632, 3.901, 11.962], [3.677, 6.557, 11.036], [1.757, 4.9, 9.217], [6.353, 4.644, 8.096], [8.553, 8.902, 7.341], [3.639, 6.495, 12.627], [1.719, 0.686, 8.44], [8.308, 0.903, 11.999], [8.182, 5.838, 12.329], [9.299, 10.139, 11.515], [4.597, 0.781, 9.796], [0.366, 0.146, 11.773], [2.967, 1.622, 5.871], [2.766, 3.223, 5.56], [8.082, 9.222, 8.838], [2.188, 3.916, 7.929], [7.335, 7.957, 9.649], [1.598, 1.134, 11.354], [8.873, 7.211, 5.312], [7.969, 4.474, 8.306], [9.904, 9.843, 5.3], [2.728, 4.519, 6.514], [9.554, 3.522, 11.959], [0.227, 0.651, 5.841], [0.451, 7.987, 6.682], [4.494, 1.259, 5.378], [7.085, 3.375, 12.05], [9.137, 9.878, 9.883], [8.253, 4.53, 9.891], [3.103, 8.495, 9.082], [1.487, 1.542, 9.79], [5.283, 6.808, 10.709], [8.563, 2.838, 5.918], [3.044, 0.383, 11.823], [8.208, 5.837, 5.888], [6.971, 1.81, 9.96], [2.876, 1.287, 7.465], [5.602, 1.238, 12.183], [8.455, 3.114, 7.532], [5.592, 3.574, 5.784], [0.924, 4.902, 13.155], [9.53, 8.482, 6.128], [0.432, 0.506, 7.457], [6.58, 5.996, 5.841], [1.726, 0.815, 5.179], [3.938, 6.321, 15.153], [4.114, 5.325, 6.775], [0.811, 6.047, 8.468], [7.326, 1.817, 5.503], [5.765, 8.213, 10.026], [4.488, 8.694, 14.093], [4.62, 0.258, 11.332], [3.444, 7.378, 14.048], [1.43, 6.865, 7.216], [7.026, 1.84, 11.587], [1.761, 5.754, 6.065], [8.264, 4.46, 11.554], [0.876, 4.278, 10.389], [8.563, 4.352, 5.232], [3.108, 5.394, 10.045], [5.712, 1.647, 7.616], [1.942, 7.922, 14.158], [5.797, 2.002, 6.046], [8.97, 8.947, 12.507], [2.737, 7.598, 7.846], [9.898, 2.016, 5.537], [8.184, 3.011, 22.008], [9.658, 10.01, 23.392], [6.887, 1.14, 20.141], [9.66, 3.01, 23.392], [1.821, 8.26, 22.289], [6.944, 8.288, 20.23], [0.454, 4.758, 23.76], [2.934, 6.51, 22.005], [8.444, 2.108, 16.333], [5.655, 6.512, 21.811], [8.513, 1.261, 23.821], [3.262, 4.76, 23.819], [8.182, 6.513, 22.009], [4.387, 6.082, 18.272], [5.543, 2.784, 19.694], [2.979, 8.084, 18.376], [0.453, 8.261, 23.763], [4.263, 8.435, 16.939], [5.654, 10.01, 21.811], [5.722, 9.942, 19.66], [1.652, 4.816, 20.162], [0.36, 6.504, 19.667], [0.407, 3.009, 21.804], [5.702, 1.26, 23.768], [2.936, 3.01, 22.004], [8.513, 8.262, 23.821], [4.408, 3.009, 23.395], [3.74, 3.383, 19.273], [7.071, 1.262, 22.296], [3.261, 1.261, 23.818], [6.99, 6.771, 18.003], [1.853, 9.744, 18.082], [7.073, 4.761, 22.294], [6.539, 10.111, 17.751], [5.872, 6.637, 19.669], [0.392, 9.896, 19.486], [0.405, 10.009, 21.805], [9.447, 10.476, 18.317], [0.405, 6.511, 21.806], [8.514, 4.763, 23.82], [8.655, 7.871, 17.003], [7.069, 8.262, 22.298], [1.823, 4.759, 22.289], [1.172, 1.272, 19.955], [2.794, 4.681, 18.174], [7.953, 1.265, 18.038], [6.31, 2.646, 17.907], [4.405, 10.01, 23.395], [1.595, 8.236, 20.178], [6.481, 4.715, 20.077], [9.614, 5.027, 19.512], [5.486, 6.498, 16.433], [1.822, 1.261, 22.288], [9.658, 6.511, 23.392], [9.804, 7.972, 18.781], [5.702, 4.76, 23.765], [3.281, 3.676, 16.546], [4.406, 6.509, 23.395], [5.657, 3.01, 21.81], [5.546, 9.738, 15.85], [1.724, 6.497, 18.082], [4.701, 8.601, 8.88], [3.26, 8.26, 23.817], [4.39, 0.894, 19.401], [0.453, 1.261, 23.76], [8.939, 2.578, 19.117], [1.11, 3.412, 17.937], [6.377, 4.912, 15.9], [0.158, 3.236, 19.693], [2.933, 10.011, 22.005], [8.182, 10.011, 22.008], [5.701, 8.26, 23.77], [8.131, 4.504, 17.574], [4.438, 8.294, 19.724], [6.788, 7.701, 13.08], [9.159, 0.575, 14.762], [9.432, 8.984, 15.579], [6.745, 7.937, 15.648], [9.375, 6.275, 16.259], [5.459, 9.319, 11.273], [2.786, 1.46, 17.794], [1.131, 3.669, 15.334], [4.107, 0.668, 15.967], [1.506, 2.498, 12.209], [0.804, 1.366, 15.158], [2.379, 10.274, 14.455], [6.748, 0.394, 14.852], [10.202, 7.056, 13.927], [5.652, 2.704, 15.51]]}, "structure_after_r2SCAN": {"cell_angstrom": [10.5, 10.5, 29.0], "elements": "O O O Si O Si Si Si Si O O O Si O O Si O O Si O Si O O Si O Si O Si O Si O O O O O Si O O Si O Si O O O O O O Si O O O O O O O Si O Si Si Si Si O Si O O O O O Si O O O O Hf O Hf Hf O O O O O O O O O Hf Hf O O O Hf O Hf O O O O Hf O Hf O O O Hf O Hf Hf O O O O Hf Hf Hf O Hf Hf O Hf O O O Hf Hf Hf O O O Hf O Hf O O O O O O O O Hf O O O Sr O Sr Nd O O O O Nd Sr O O O Sr O Sr Sr", "tags": "10100111100101111100001100001000111111010101001000010001111010110101010022122122122221112121112222212211211121221221111211112212122111212111122211111111111111111", "positions_angstrom": [[2.875, 7.818, 10.575], [8.64, 5.703, 7.459], [2.221, 9.785, 9.05], [5.654, 4.928, 6.649], [6.681, 10.021, 8.759], [6.027, 0.974, 8.993], [0.724, 3.713, 11.952], [3.698, 6.425, 10.916], [1.818, 4.919, 9.186], [6.353, 4.644, 8.096], [8.553, 8.902, 7.341], [3.344, 5.868, 12.347], [1.719, 0.686, 8.44], [8.376, 0.846, 11.962], [8.419, 5.682, 12.354], [9.354, 10.084, 11.479], [4.638, 0.789, 9.807], [0.463, -0.032, 11.653], [2.967, 1.622, 5.871], [2.766, 3.223, 5.56], [8.082, 9.222, 8.838], [2.188, 3.916, 7.929], [7.343, 7.948, 9.643], [1.668, 0.993, 11.31], [8.873, 7.211, 5.312], [7.969, 4.474, 8.306], [9.904, 9.843, 5.3], [2.728, 4.519, 6.514], [9.67, 3.341, 11.686], [0.227, 0.651, 5.841], [0.451, 7.987, 6.682], [4.494, 1.259, 5.378], [7.196, 3.331, 12.022], [9.166, 9.853, 9.851], [8.286, 4.544, 9.863], [3.116, 8.467, 9.104], [1.518, 1.537, 9.788], [5.31, 6.792, 10.811], [8.563, 2.838, 5.918], [3.117, 0.26, 11.78], [8.208, 5.837, 5.888], [7.017, 1.801, 9.947], [2.876, 1.287, 7.465], [5.676, 1.222, 12.194], [8.455, 3.114, 7.532], [5.592, 3.574, 5.784], [0.878, 4.452, 13.324], [9.53, 8.482, 6.128], [0.432, 0.506, 7.457], [6.58, 5.996, 5.841], [1.726, 0.815, 5.179], [3.694, 5.323, 14.831], [4.114, 5.325, 6.775], [0.811, 6.047, 8.468], [7.326, 1.817, 5.503], [5.785, 8.175, 10.076], [4.321, 7.79, 13.907], [4.706, 0.236, 11.326], [3.237, 6.526, 13.879], [1.43, 6.865, 7.216], [7.112, 1.802, 11.574], [1.761, 5.754, 6.065], [8.393, 4.355, 11.503], [1.153, 4.323, 10.501], [8.563, 4.352, 5.232], [3.277, 5.448, 9.697], [5.712, 1.647, 7.616], [1.787, 7.17, 14.108], [5.797, 2.002, 6.046], [9.017, 8.917, 12.487], [2.737, 7.598, 7.846], [9.898, 2.016, 5.537], [7.842, 1.852, 21.707], [9.316, 8.851, 23.092], [6.533, -0.012, 19.848], [9.318, 1.851, 23.092], [1.478, 7.1, 21.988], [6.588, 7.131, 19.935], [0.112, 3.599, 23.459], [2.592, 5.35, 21.704], [8.076, 1.058, 16.142], [5.313, 5.352, 21.51], [8.171, 0.102, 23.52], [2.919, 3.601, 23.518], [7.84, 5.354, 21.708], [4.043, 4.953, 17.969], [5.162, 1.617, 19.407], [2.636, 6.953, 18.079], [0.111, 7.101, 23.462], [3.966, 7.36, 16.7], [5.312, 8.851, 21.511], [5.356, 8.771, 19.39], [1.352, 3.682, 19.854], [0.022, 5.368, 19.366], [0.065, 1.85, 21.504], [5.36, 0.1, 23.467], [2.594, 1.851, 21.703], [8.171, 7.103, 23.52], [4.066, 1.85, 23.094], [3.36, 2.177, 18.952], [6.729, 0.102, 21.996], [2.918, 0.102, 23.517], [6.639, 5.658, 17.773], [1.513, 8.619, 17.777], [6.73, 3.602, 21.994], [6.308, 8.932, 17.535], [5.494, 5.481, 19.396], [0.065, 8.749, 19.187], [0.062, 8.85, 21.505], [9.142, 9.316, 17.914], [0.063, 5.351, 21.505], [8.172, 3.604, 23.519], [8.208, 6.926, 16.971], [6.727, 7.102, 21.997], [1.481, 3.599, 21.988], [0.863, 0.133, 19.644], [2.485, 3.552, 17.888], [7.629, 0.152, 17.851], [5.989, 1.513, 17.655], [4.062, 8.85, 23.095], [1.288, 7.092, 19.868], [6.106, 3.55, 19.769], [9.32, 3.864, 19.25], [5.203, 5.402, 16.144], [1.48, 0.101, 21.988], [9.316, 5.351, 23.091], [9.415, 6.926, 18.733], [5.36, 3.6, 23.464], [3.013, 2.585, 16.249], [4.063, 5.35, 23.094], [5.315, 1.85, 21.51], [5.243, 8.689, 15.68], [1.377, 5.366, 17.763], [4.72, 8.54, 8.918], [2.918, 7.101, 23.516], [4.051, -0.286, 19.024], [0.111, 0.102, 23.459], [8.652, 1.412, 18.913], [0.802, 2.269, 17.607], [6.111, 3.82, 15.653], [-0.109, 2.081, 19.396], [2.59, 8.851, 21.704], [7.84, 8.852, 21.708], [5.359, 7.101, 23.469], [7.818, 3.418, 17.367], [4.072, 7.138, 19.46], [6.907, 7.522, 13.132], [9.001, -0.46, 14.767], [8.936, 7.94, 15.409], [6.433, 6.882, 15.496], [9.069, 5.359, 16.325], [5.515, 9.307, 11.281], [2.416, 0.342, 17.478], [0.95, 2.637, 15.046], [3.848, -0.352, 15.737], [1.562, 2.299, 12.228], [0.658, 0.314, 14.99], [2.262, 9.454, 13.999], [6.523, -0.848, 14.534], [10.088, 6.228, 14.193], [5.38, 1.643, 15.276]]}, "notes_on_the_results": {"known_limit": "Where our DFT code holds a lanthanide's 4f shell in the core, it uses pslibrary's PAW files with an added f projector. That projector was set by agreement with VASP, so a repeat in VASP isn't wholly independent. "}, "run_times": ["melt and quench of 2 cells with the learned potential PET-MAD, 64 runs (161 atoms): 1,930 to 5,712 s each on 4 vCPUs (AMD EPYC, Intel Xeon).", "r²SCAN relaxation in our DFT code, 128 runs (161 atoms): 146 to 1,354 s each on 16 vCPUs (AMD EPYC, Intel Xeon).", "HSE06 single point in our DFT code, 4 runs (161 atoms): 535 to 1,103 s each on 16 vCPUs (AMD EPYC, Intel Xeon)."]}